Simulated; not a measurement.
{"formula": "Co2PdGe2", "space_group": "P4/mbm", "property": "optical response and colour of a metal", "method": {"name": "r²SCAN", "program": "dft", "known_error": "In our tests on 21 metals, its reflectance near 633 nm missed the measured one by 4 percentage points in the median, but by 19 to 28 in copper, TiN and AuAl₂, and in an earlier test by 38 in VN."}, "notes": ["The spectrum is that of independent particles, without local fields or spin–orbit coupling. The free electrons' damping isn't calculated, but taken as 0.1 eV. The transitions between bands are smeared by 0.1 eV, and their lifetimes, which would smooth peaks and dips, are left out.", "A reflectance is a flat surface's at normal incidence, and the colour is that of its mirror reflection in daylight. They and ε are means over polarisations. The film is free-standing and has that mean ε, and the sunlight is AM1.5G. The sphere is far smaller than the wavelength, and a value for a range is a mean over photon energy.", "These are the figures of the magnetic order that is given, and can change much with that order. The plasma energy and colour can be far off if the moments are false.", "The lowest plasmon is taken as the first energy at which ε₁ rises through zero with an ε₂ under 2, or under 5 if that zero is sharp. The strongest peak of energy loss can lie far higher. Over 8 eV ε₁ often grazes zero, so the plasmon can be many eV wide, and another zero could have counted. Its energy hasn't been tested against measurement.", "The remaining notes are on the crystal's structure and ground state.", "r²SCAN puts the magnetic metals Cr, Fe and Co too low in energy beside many of their compounds, so one that has been made can seem unstable, most of all where that element is among its competing phases.", "r²SCAN can give a metal moments that are too large, or that the real one lacks, and can choose the wrong order."], "values": {"unscreened_plasma_energy_of_free_electrons_eV": 3.43, "least_unscreened_plasma_energy_over_polarisations_eV": 3.02, "polarisation_of_plasmon_and_onset": "along c", "lowest_plasmon_eV": 14.55, "interband_onset_eV": null, "reflectance_percent": {"450 nm": 40, "550 nm": 42, "633 nm": 49, "650 nm": 50}, "permittivity_at_633_nm": {"ε1": 1.0, "ε2": 16}, "interband_ε2": {"0.5 eV": 48, "0.75 eV": 33, "1 eV": 27, "1.25 eV": 20, "1.5 eV": 18, "2 eV": 16, "3 eV": 11, "5 eV": 11}, "colour_CIELAB": {"L*": 72, "a*": 4, "b*": 4, "C*": 6}, "sunlight_absorbed_by_an_opaque_piece_percent": 49, "daylight_through_a_10_nm_film_percent": 33, "width_of_hyperbolic_range_eV": 0.0, "absorption_of_a_small_sphere_in_water_um2_per_um3": {"400 to 700 nm": 16, "700 to 1350 nm": 6.6}, "mean_interband_ε2_from_800_to_2500_nm": 27}, "structure": {"cell": {"a": 6.799, "c": 2.756}, "sites": [["Co", "4g", 0.1401, 0.6401, 0], ["Pd", "2b", 0, 0, 0.5], ["Ge", "4h", 0.3458, 0.8458, 0.5]], "relaxed_in": "r²SCAN", "starting_structure": "a calculated one from the Alexandria database"}, "ground_state": {"method": "r²SCAN", "program": "dft", "energy_above_hull_meV_per_atom": 141, "magnetic_order": "antiferromagnetic"}, "notes_on_the_results": {"notes": ["The free electrons' plasma energy is 3.43 eV (3.0 across c and 4.1 along c). The plasmon is given for light polarised along c, where the crystal conducts best. That polarisation's ε₁ first rises through zero at 1.38 eV, but with an ε₂ of 15 that is too damped to count as a plasmon. The lowest zero that is sharp, or has little loss, is the plasmon at 14.55 eV.", "Up to 8 eV, the mean ε₂ of the transitions between bands has a local peak of 14 at 6.1 eV. For light polarised along c, the ε₂ of the transitions between bands is already over 1 at 0.3 eV, the lowest energy that is looked at, so no onset is given. A clear window, in which it stays under 1 just above the plasmon, is looked for only where the plasmon lies under 5 eV.", "At 633 nm, by axis, ε is −0.74 + 19i across c and 4.5 + 12i along c. Depending on the polarisation, it reflects 53% across c and 41% along c, a contrast of 12 points.", "The absorption of a small sphere of it in water has no strong, clear peak between 0.5 and 5 eV, but rises to 32 μm² per μm³ by 5 eV. The sphere's plasmon needs ε₁ near −3.5 and a small ε₂.", "From 1.86 eV to 2.17 eV, ε₁ is negative for one polarisation and positive for another, and that is the widest of several such stretches. But to count as hyperbolic it has to be larger in size than ε₂ in both, and no such range is 0.05 eV wide. Within that stretch it comes nearest at 2.08 eV, where ε is −0.83 + 16i across c and 4.6 + 12i along c."]}, "run_times": {"this_property": ["r²SCAN single point with independent-particle optics (10 atoms, 650 k-points, 325-point k-mesh for the optics, 153 bands, k·p interpolation between the k-points, spin-polarised): 81 s on 16 vCPUs (AMD EPYC)."]}}